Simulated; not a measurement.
{"film": "amorphous InGaZnO₄ (cooled at 3 K/ps)", "defect": "an oxygen vacancy", "method": "Plane-wave PAW DFT in VASP 6.6.1, with the potentials In_d, Ga_d_GW, Zn, O and H, at 450 eV, in a periodic amorphous cell of about 72 metal atoms, made self-consistent at the one k-point (¼, ¼, ¼). Each run begins with a rough one in PBEsol, which in a charged cell gives a BRMIX warning, as it starts from neutral atoms. Every run is a single point at a structure that r²SCAN relaxed in our DFT code, in a cell that a learned potential had quenched. A defect's structure is a minimum from a search about one site. It needn't be the lowest there, nor its charge the stable one. The cell has one defect for about 100 O, and a uniform background cancels any charge. Its O are matched to the perfect film's by the least movement, which also names any vacant site, and a distance from the defect is from the nearest of that site and its H. r²SCAN and LAK are meta-GGAs, and HSE06 is a screened hybrid. A shift is a core electron's binding energy, as XPS sees it, less its element's mean in the perfect cell. An initial-state shift has no hole, and is that of the depth of r²SCAN's 1s level, for the metals too. A shift with the hole comes from the cost in total energy of taking an electron from one atom's O 1s, In 3d, Ga 2p or Zn 2p shell and out of the cell, while the valence electrons relax, without spin, and the atoms and the other core electrons are held. That cost less the 1s level's depth is set against its mean over eight O, or two atoms of that metal, drawn at random from the perfect cell, and the difference is added to the initial-state shift. A defect's cell is aligned with the perfect one on the levels of the half of the atoms that lie furthest from the defect. The atoms described are any hydroxyl's O, the nearest metal to any H on metal and, where electrons are trapped, the nearby metal or pair of metals whose spheres gain most s electrons in r²SCAN. Beside an H, those must also match the metals that hold the electrons in our DFT code. If that leaves no O or no metal, the most changed one is added, which is that within 4 Å whose 1s level the defect moves most, up or down. In, Ga and Zn count as bonded to O within 2.65, 2.35 and 2.5 Å, and to H within 2.45, 2.2 and 2.25, and H to O within 1.3.", "film's_making": "The film is modelled by 8 cubic, periodic and stoichiometric cells of 168 atoms, with no surface and no hydrogen of their own. A learned potential cooled each from a melt, at 3 K/ps from 1,900 to 700 K, at no pressure. r²SCAN relaxed the cells to zero pressure, though a cube keeps a shear stress of about 1 GPa, and aged them: it put a vacancy (neutral, and +2) or a proton at each O, or a hydride beside each metal atom, relaxed, undid that and relaxed again, and kept any form that was over 0.04 eV lower with no O–O or metal–metal bond. A wider search can still find lower ones. A sputtered or ALD film isn't made so, and its structure may differ.", "known_errors": "An initial-state shift can have the wrong sign beside a defect: in our first 450 or so defects, r²SCAN's hole added 0.4 to 1.0 eV at a hydroxyl, and took 0.3 to 1.0 eV from a metal with trapped electrons, 0.2 ± 0.1 from a hydride's metal and 0.1 ± 0.2 from an O beside a vacancy. Beside a charged defect that was alone, with no free carriers, the shifts would be roughly 0.2 eV higher for each positive charge and lower for each negative one, which can be 100% of them, and that isn't added. The few drawn atoms leave the zero of the shifts with a hole unsure by about 0.04 eV, or 8% of a shift of 0.5 eV. In five defects' cells, a cutoff of 600 eV or four k-points moved r²SCAN's shifts by at most 0.01 eV, or 2% of their mean size. Between gases, such shifts were within about 5% of those of PySCF with all electrons, though each metal had only two or three gases. No larger cell was tried, and no second code has repeated a film.", "lab_check": "Against hydroxyls' measured O 1s shifts in eight crystalline hydroxides and oxyhydroxides, r²SCAN's were 14% (0.16 eV) off on average, mostly too small, which passes our bar of 25%. LAK's and HSE06's were 12% off. In amorphous InGaZnO₄, ZnGa₂O₄ and ZnAl₂O₄, seven separations of O 1s from a metal's line, less the same in that metal's own oxide, were 92% (0.23 eV) off in r²SCAN, which misses that bar, though the sources themselves scatter by 0.1 to 0.3 eV. The shifts of metal–metal bonds in GaSe and InSe had the right sign and were 33% too small, but are too few for a test. No shift at a vacancy or a hydride was checked.", "series": "XPS shifts: oxygen vacancies in amorphous InGaZnO₄ (cooled at 3 K/ps)", "cell": {"name": "cell 1, site 114", "atoms_with_no_defect": "In24 Ga24 Zn24 O96", "side_Å": 12.86, "film's_density_g/cm³": 5.88}, "charge": "0", "metals_about_the_vacant_site_in_the_perfect_film": "InGaZn2", "atoms_within_4_Å_of_the_defect_or_described_below,_by_their_numbers_in_this_cell,_xyz_in_Å": "the vacant site: 0.00 0.00 0.00; In 15: 0.30 -0.14 -1.46; Ga 44: 0.13 -1.18 1.32; Zn 65: 0.93 1.71 0.99; O 101: 1.27 0.02 2.13; O 90: -1.57 -0.46 1.93; Zn 49: -2.63 -0.30 0.33; O 110: 1.41 -2.42 0.29; O 82: -0.75 2.42 1.46; O 79: -0.23 2.74 -1.22; O 143: -2.87 0.74 -1.22; O 141: -1.04 0.68 -3.01; O 109: 3.24 -0.26 -0.57; O 153: 1.67 0.29 -3.02; O 152: 0.13 -2.17 -2.73; Ga 32: -1.90 2.18 -1.98; O 159: -2.78 -2.20 0.21; O 122: -0.24 -2.67 2.44; O 127: 2.70 2.36 1.14; Ga 33: 3.10 -2.07 -0.55; Zn 69: 0.80 -3.48 -1.39; In 23: -2.32 1.69 2.60; Zn 48: -2.64 -0.42 -2.84; Ga 36: 0.95 0.75 3.77", "about_this_form": ["The film doesn't go back once this defect is undone, so its changes include a lasting rearrangement."], "atoms": [{"line": "O 1s of atom 152", "is": "the most changed O within 4 Å", "neighbours_(and_how_many_O_each_metal_has)": "Ga at 1.86 Å (4 O), Zn at 1.98 Å (5 O), Ga at 2.09 Å (6 O), In at 2.39 Å (3 O)", "from_the_defect_Å": 3.49, "in_the_perfect_film": "Ga at 1.83 Å (4 O), Zn at 1.91 Å (5 O), In at 2.14 Å (5 O)", "moved_from_there_Å": 0.7, "initial-state_shift_in_r²SCAN_eV": 0.25, "of_which_the_change_from_the_perfect_film_eV": 0.48, "shift_with_the_hole_eV": {"r²SCAN": 0.13, "LAK": 0.13, "HSE06": 0.12}}, {"line": "In 3d of atom 15", "is": "a metal with a share of the trapped electrons", "neighbours": "O at 2.11, 2.21 and 2.39 Å; nearest metal Ga at 2.97 Å", "from_the_defect_Å": 1.5, "in_the_perfect_film": "O at 2.07, 2.09, 2.14, 2.16 and 2.24 Å; nearest metal Ga at 3.04 Å", "moved_from_there_Å": 0.55, "s_electrons_gained_in_r²SCAN": 0.23, "initial-state_shift_in_r²SCAN_eV": 0.35, "of_which_the_change_from_the_perfect_film_eV": 0.45, "shift_with_the_hole_eV": {"r²SCAN": -0.29, "LAK": -0.26, "HSE06": -0.35}}], "other_atoms_within_4_Å": {"columns": "the atom (and its neighbours), its distance from the defect in Å, its initial-state shift in r²SCAN, and the change in that from the perfect film, in eV", "rows": ["Ga 44 (4 O, was 5 O) 1.77 0.25 0.37", "Zn 65 (3 O, was 4 O) 2.18 0.55 0.50", "O 101 (Ga2Zn) 2.48 0.22 0.03", "O 90 (In2GaZn) 2.53 -0.33 0.11", "Zn 49 (4 O, was 5 O) 2.67 -0.12 0.13", "O 110 (InGa2Zn) 2.81 0.27 0.16", "O 82 (In2Zn) 2.93 -0.55 0.26", "O 79 (InGa2, was InGa2Zn) 3.01 0.29 -0.07", "O 143 (GaZn3) 3.21 -0.09 0.04", "O 141 (In2GaZn) 3.26 -0.06 0.14", "O 109 (In2Ga) 3.30 -0.54 0.10", "O 153 (In3Ga, was In3) 3.46 -0.26 0.30", "Ga 32 (5 O) 3.50 0.10 0.06", "O 159 (InGaZn) 3.55 -0.42 0.02", "O 122 (In2GaZn) 3.63 -0.23 -0.01", "O 127 (InZn3) 3.76 -0.15 0.04", "Ga 33 (4 O) 3.77 -0.38 -0.35", "Zn 69 (5 O) 3.83 0.07 0.08", "In 23 (6 O) 3.87 0.01 0.03", "Zn 48 (4 O) 3.90 0.17 0.01", "Ga 36 (4 O) 3.96 0.18 0.10"]}, "initial-state_shifts_in_r²SCAN_of_the_cell's_95_O": {"mean_change_from_the_perfect_film_of_the_13_within_4_Å_eV": 0.12, "greatest_eV": {"here": 0.9, "at_the_same_sites_in_the_perfect_film": 0.87}, "number_over_+0.8_eV": {"here": 2, "at_the_same_sites_in_the_perfect_film": 1}}, "mean_seconds_for_one_hole_on_16_vCPUs,_with_the_last_two_starting_from_r²SCAN's_orbitals": {"the start in PBEsol": 250, "r²SCAN": 431, "LAK": 520, "HSE06": 2520}, "run_times": ["r²SCAN ground state, with core levels and field gradients, in VASP, 2 runs (167 to 168 atoms): 471 to 915 s each on 16 vCPUs (Intel Xeon).", "single points with a core hole in r²SCAN, then LAK, then HSE06, in VASP, 2 runs (167 atoms): 3,480 to 3,966 s each on 16 vCPUs (Intel Xeon).", "LAK ground state, with core levels and field gradients, in VASP (167 atoms): 889 s on 16 vCPUs (AMD EPYC).", "HSE06 ground state, with core levels and field gradients, in VASP (167 atoms): 3,235 s on 16 vCPUs (Intel Xeon)."]}